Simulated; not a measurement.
{"formula": "LiBiIn2O6", "space_group": "R3", "property": "effective masses", "method": {"name": "r²SCAN without spin–orbit coupling or phonons, as the bare bands' conductivity masses, averaged over each edge's carriers at 300 K", "program": "The DFT code and BoltzTraP2 26.3.1", "known_error": "We have no test on bands as narrow as its holes', whose masses depend strongly on the functional, and whose real carriers often hop as small polarons, while in our tests the electrons' masses of 12 semiconductors were 8% off HSE06's."}, "notes": ["A carrier's mass is the harmonic mean over directions.", "The distance to the next band is the least at one k-point, among the states within 0.1 eV of the edge.", "Spin–orbit coupling on its heavy atoms can change the masses markedly.", "Coordinates of k are in the reciprocal axes of the conventional cell.", "The remaining notes are on the crystal's structure and ground state.", "The gap of an oxide of Zn, Cd, In or tetravalent Sn in r²SCAN is often half the real one."], "structure": {"cell": {"a": 5.458, "c": 14.663}, "sites": [["Li", "3a", 0, 0, 0], ["Bi", "3a", 0, 0, 0.4783], ["In", "3a", 0, 0, 0.2719], ["In", "3a", 0, 0, 0.7736], ["O", "9b", 0.0011, 0.7075, 0.3804], ["O", "9b", 0.0307, 0.3539, 0.5428]], "relaxed_in": "r²SCAN", "starting_structure": "a calculated one from the Alexandria database"}, "values": {"electron_mass_mₑ": 0.27, "electron_masses_by_direction_mₑ": {"in the ab plane": 0.27, "along c": 0.28}, "electron_density_of_states_mass_mₑ": 0.26, "effective_density_of_conduction_states_at_300_K_per_cm3": 3.4e+18, "conduction_bottom_at": "Γ", "distance_to_the_next_conduction_band_eV": 3.68, "hole_mass_mₑ": 4.3, "hole_masses_by_direction_mₑ": {"in the ab plane": 4.5, "along c": 3.8}, "hole_density_of_states_mass_mₑ": 15, "effective_density_of_valence_states_at_300_K_per_cm3": 1.5e+21, "valence_top_at": "near k = (0, 0, 0.43)", "distance_to_the_next_valence_band_eV": 0.0}, "ground_state": {"method": "r²SCAN", "program": "dft", "energy_above_hull_meV_per_atom": 36, "magnetic_order": "none"}, "run_times": {"this_property": ["r²SCAN single point with band energies, 2 runs (10 atoms, 98 k-points): 13 s (bands at 1 k-point) and 22 s (bands at 74 k-points) on 4 vCPUs (Intel Xeon).", "r²SCAN single point with band energies, 4 runs (10 atoms, 98 k-points): from 14 s (bands at 272 k-points) to 22 s (bands at 296 k-points) on 16 vCPUs (Intel Xeon), summing to 65 s.", "BoltzTraP2, band interpolation and Boltzmann transport (10 atoms, 8 bands, 606 irreducible k-points): 13 s on 4 vCPUs (AMD EPYC).", "Together these used 21 vCPU-minutes."]}}